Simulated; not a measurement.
{"formula": "KAgF4", "space_group": "I4/mcm", "property": "infrared spectrum", "method": {"name": "r²SCAN, from the harmonic vibrations at Γ and the Born charges", "program": "dft", "known_error": "In our tests of r²SCAN on 200 measured infrared and Raman lines of 41 crystals, half of the frequencies were within 1.6% and nine in ten within 7%, soft ones worst, but no intensity was compared with a measurement."}, "notes": ["By symmetry, the optical modes are 2A1g + B1g + 2B2g + 4Eg, seen in Raman spectra alone; 3A2u + 5Eu, seen in infrared spectra alone; and A1u + 2A2g + 3B1u + B2u, seen in neither.", "Only a few kinds of bond are examined in naming a mode's motion, so it may also stretch others.", "The lines are at their harmonic, transverse frequencies. Stability away from Γ wasn't calculated. Intensities are areas, averaged over directions and for a mole of the formula as it's written. A relative one has the largest as 100, and is null where symmetry forbids the line. Brackets give the direction of the field that is absorbed. Only the main shares of the kinetic energy are given.", "The remaining notes are on the crystal's structure and ground state.", "In our tests on oxides and fluorides of Cu or Ag that is beyond divalent, the gap in r²SCAN was typically 45 to 65% narrower than HSE06's, which may itself be too wide."], "caution": "Some of these results are doubtful; see the notes after them.", "values": {"infrared_active_lines": 8, "strongest_line_cm-1": 583, "its_intensity_km_per_mol": 305, "total_intensity_km_per_mol": 821, "highest_polar_longitudinal_frequency_cm-1": 630, "lines": [{"frequency_cm-1": 22, "symmetry": "Eg", "relative_intensity": null, "raman_active": true, "kinetic_energy": "F 96%", "motion": "turns AgF₄ groups"}, {"frequency_cm-1": 63, "symmetry": "B1u", "relative_intensity": null, "raman_active": false, "kinetic_energy": "Ag 58%, F 42%", "motion": "shifts AgF₄ groups"}, {"frequency_cm-1": 78, "symmetry": "Eu (⊥ c)", "relative_intensity": 9, "raman_active": false, "kinetic_energy": "Ag 62%, F 32%", "motion": "shifts AgF₄ groups"}, {"frequency_cm-1": 113, "symmetry": "A2g", "relative_intensity": null, "raman_active": false, "kinetic_energy": "K 74%, F 26%"}, {"frequency_cm-1": 133, "symmetry": "B1g", "relative_intensity": null, "raman_active": true, "kinetic_energy": "F 100%", "motion": "turns AgF₄ groups"}, {"frequency_cm-1": 134, "symmetry": "Eu (⊥ c)", "relative_intensity": 9, "raman_active": false, "kinetic_energy": "K 71%, Ag 28%"}, {"frequency_cm-1": 146, "symmetry": "Eg", "relative_intensity": null, "raman_active": true, "kinetic_energy": "F 59%, K 41%", "motion": "turns AgF₄ groups"}, {"frequency_cm-1": 159, "symmetry": "Eg", "relative_intensity": null, "raman_active": true, "kinetic_energy": "K 55%, F 45%"}, {"frequency_cm-1": 162, "symmetry": "A2u (∥ c)", "relative_intensity": 25, "raman_active": false, "kinetic_energy": "K 82%"}, {"frequency_cm-1": 197, "symmetry": "B2u", "relative_intensity": null, "raman_active": false, "kinetic_energy": "F 100%", "motion": "bends AgF₄ groups"}, {"frequency_cm-1": 199, "symmetry": "A2g", "relative_intensity": null, "raman_active": false, "kinetic_energy": "F 74%, K 26%", "motion": "turns AgF₄ groups"}, {"frequency_cm-1": 220, "symmetry": "A2u (∥ c)", "relative_intensity": 1, "raman_active": false, "kinetic_energy": "F 87%", "motion": "bends AgF₄ groups"}, {"frequency_cm-1": 225, "symmetry": "B2g", "relative_intensity": null, "raman_active": true, "kinetic_energy": "F 100%", "motion": "bends AgF₄ groups"}, {"frequency_cm-1": 228, "symmetry": "A1g", "relative_intensity": null, "raman_active": true, "kinetic_energy": "F 100%", "motion": "bends AgF₄ groups"}, {"frequency_cm-1": 235, "symmetry": "A1u", "relative_intensity": null, "raman_active": false, "kinetic_energy": "F 100%", "motion": "bends AgF₄ groups"}, {"frequency_cm-1": 243, "symmetry": "Eu (⊥ c)", "relative_intensity": 31, "raman_active": false, "kinetic_energy": "F 79%, Ag 19%", "motion": "bends AgF₄ groups"}, {"frequency_cm-1": 244, "symmetry": "B1u", "relative_intensity": null, "raman_active": false, "kinetic_energy": "F 85%, Ag 15%", "motion": "bends AgF₄ groups"}, {"frequency_cm-1": 258, "symmetry": "Eu (⊥ c)", "relative_intensity": 16, "raman_active": false, "kinetic_energy": "F 82%", "motion": "bends AgF₄ groups"}, {"frequency_cm-1": 484, "symmetry": "Eg", "relative_intensity": null, "raman_active": true, "kinetic_energy": "F 100%", "motion": "stretches Ag–F antisymmetrically"}, {"frequency_cm-1": 527, "symmetry": "A1g", "relative_intensity": null, "raman_active": true, "kinetic_energy": "F 100%", "motion": "stretches Ag–F symmetrically"}, {"frequency_cm-1": 532, "symmetry": "B2g", "relative_intensity": null, "raman_active": true, "kinetic_energy": "F 100%", "motion": "stretches Ag–F symmetrically"}, {"frequency_cm-1": 577, "symmetry": "B1u", "relative_intensity": null, "raman_active": false, "kinetic_energy": "F 73%, Ag 27%", "motion": "stretches Ag–F antisymmetrically"}, {"frequency_cm-1": 583, "symmetry": "Eu (⊥ c)", "relative_intensity": 100, "raman_active": false, "kinetic_energy": "F 72%, Ag 28%", "motion": "stretches Ag–F antisymmetrically"}, {"frequency_cm-1": 589, "symmetry": "A2u (∥ c)", "relative_intensity": 78, "raman_active": false, "kinetic_energy": "F 71%, Ag 29%", "motion": "stretches Ag–F antisymmetrically"}]}, "structure": {"cell": {"a": 5.821, "c": 11.643}, "sites": [["K", "4a", 0, 0, 0.25], ["Ag", "4d", 0, 0.5, 0], ["F", "16l", 0.1679, 0.6679, 0.1146]], "relaxed_in": "r²SCAN", "starting_structure": "a measured one from the Crystallography Open Database"}, "ground_state": {"method": "r²SCAN", "program": "dft", "energy_above_hull_meV_per_atom": 0, "magnetic_order": "none"}, "notes_on_the_results": {"notes": ["The Born charges, as means over directions and each element's atoms, are 1.31 for K, 2.08 for Ag and −0.85 for F. A line's dipole needn't follow from the mean Born charges, since their principal values run from 1.55 to 2.57 for Ag and from −1.49 to −0.45 for F.", "The lowest vibration at Γ, at 22 cm⁻¹, is too near zero to tell whether the crystal would distort."]}, "run_times": {"this_property": ["r²SCAN DFPT Γ-point phonons, permittivity and Born charges with their ground state (12 atoms, 75 k-points, further k-points of its own for the field's response): 55 s on 16 vCPUs (Intel Xeon)."]}}